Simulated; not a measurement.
{"formula": "AcPdIrO6", "space_group": "P-31c", "property": "effective masses", "method": {"name": "r²SCAN without spin–orbit coupling or phonons, as the bare bands' conductivity masses, averaged over each edge's carriers at 300 K", "program": "The DFT code and BoltzTraP2 26.3.1"}, "notes": ["A carrier's mass is the harmonic mean over directions.", "The distance to the next band is the least at one k-point, among the states within 0.1 eV of the edge.", "The moments are held in their order, which a real crystal may have lost at 300 K. Another order, even of nearly the same energy, can halve or double a heavy mass.", "Values are capped at 50 mₑ. A heavier mass is only rough, and the interpolation's noise can make it far too light.", "The remaining notes are on the crystal's structure and ground state.", "The ground state's two gaps alone don't show whether spin–orbit coupling has inverted the bands.", "With spin–orbit coupling a gap in r²SCAN is usually too narrow, unless the bands are inverted, so it needn't be nearer the real one than the gap without.", "The magnetic orders were compared without spin–orbit coupling, which is strong on Ir, and can change which is lowest.", "r²SCAN can choose the wrong magnetic order, or give one to a crystal that really has none."], "caution": "Some of these results are doubtful; see the notes after them.", "structure": {"cell": {"a": 5.253, "c": 10.66}, "sites": [["Pd", "2c", "1/3", "2/3", 0.25], ["Ac", "2b", 0, 0, 0], ["Ir", "2d", "2/3", "1/3", 0.25], ["O", "12i", 0.0059, 0.3761, 0.6479]], "relaxed_in": "r²SCAN", "starting_structure": "a calculated one from the Alexandria database"}, "values": {"electron_mass_mₑ": 12, "electron_masses_by_direction_mₑ": {"in the ab plane": 9.3, "along c": 33}, "electron_density_of_states_mass_mₑ": 11, "effective_density_of_conduction_states_at_300_K_per_cm3": 9.3e+20, "conduction_bottom_at": "A", "distance_to_the_next_conduction_band_of_its_spin_eV": 0.0, "hole_mass_mₑ": 14, "hole_masses_by_direction_mₑ": {"in the ab plane": 10, "along c": "over 50"}, "hole_density_of_states_mass_mₑ": 15, "effective_density_of_valence_states_at_300_K_per_cm3": 1.4e+21, "valence_top_at": "L", "distance_to_the_next_valence_band_of_its_spin_eV": 0.38}, "ground_state": {"method": "r²SCAN", "program": "dft", "energy_above_hull_meV_per_atom": 28, "magnetic_order": "antiferromagnetic"}, "notes_on_the_results": {"notes": ["Spin–orbit coupling, which is left out, takes much of r²SCAN's gap, so the real masses may be far from these, and even several times lighter.", "Two bands of one spin meet at the conduction bottom, to within 5 meV.", "Holes, whose edge lies at L: 10.0 mₑ in the ab plane and 110 along c, with a harmonic mean of 14.4. Their density-of-states mass, with all bands and valleys, is 14.7 mₑ. At the edge's own wavevector, the next band of its spin lies 0.44 eV lower. Among the states within 0.1 eV of the edge, that vertical distance falls to about 0.38 eV.", "The gap of these bands, 0.47 eV, is well under HSE06's, 1.58, but HSE06 can overstate the gaps of such compounds, so either may be the nearer.", "The real crystal may be a metal, without these band edges.", "The remaining notes are on the crystal's structure and ground state.", "Without a U, the gap in r²SCAN of a compound with moments on an open d shell can be several times too narrow."], "on_the_method": {"known_error": "We have no test on magnets or on bands as narrow as its electrons' and holes', whose masses depend strongly on the functional, and whose real carriers often hop as small polarons."}}, "run_times": {"this_property": ["r²SCAN single point with band energies, 4 runs (18 atoms, 196 k-points, spin-polarised): from 67 s (bands at 35 k-points) to 3.2 min (bands at 320 k-points) on 16 vCPUs (Intel Xeon), summing to 8.6 min.", "BoltzTraP2, band interpolation and Boltzmann transport (18 atoms, 10 bands, 65 irreducible k-points): 4 s on 4 vCPUs (AMD EPYC).", "Together these used 2.3 vCPU-hours."]}}